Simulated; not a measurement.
{"formula": "IrSCl", "space_group": "P3m1", "property": "spin–orbit splittings at the band edges", "method": {"name": "r²SCAN with spin–orbit coupling", "program": "dft", "known_error": "In our tests on 11 semiconductors with no atom heavier than tellurium, r²SCAN's split-off energies were typically 5% under the measured ones (in Carrier and Wei, arXiv:cond-mat/0403409), while its gaps are usually too narrow, and its spin splittings have had only one test against measurement (Sakano et al., arXiv:1205.3005)."}, "notes": ["The bands, and so the gap, were made self-consistent with spin–orbit coupling, with no atom moved.", "Coordinates of k are in the reciprocal axes of the conventional cell.", "The remaining notes are on the crystal's structure and ground state.", "In our tests on compounds of Rh, Ir, Pd, Pt or Au with oxygen or a halogen, the gap in r²SCAN+rVV10 was typically 30 to 50% narrower than HSE06's, which may itself be too wide.", "With spin–orbit coupling a gap in r²SCAN+rVV10 is usually too narrow, so it needn't be nearer the real one than the gap without."], "values": {"r²SCAN_gap_without_the_coupling_eV": 1.78, "r²SCAN_gap_with_the_coupling_eV": 1.38, "valence_top_at": "near k = (0, 0.2, 0.35)", "conduction_bottom_at": "K", "valence_spin_splitting_meV": 340, "conduction_spin_splitting_meV": 340}, "structure": {"cell": {"a": 3.432, "c": 5.72}, "sites": [["Ir", "1a", 0, 0, 0], ["S", "1b", "1/3", "2/3", 0.2011], ["Cl", "1c", "2/3", "1/3", 0.7265]], "relaxed_in": "r²SCAN+rVV10", "starting_structure": "a calculated one from the Alexandria database"}, "ground_state": {"method": "r²SCAN+rVV10", "program": "dft", "energy_above_hull_meV_per_atom": 47, "magnetic_order": "none"}, "notes_on_the_results": {"notes": ["Without the coupling, neither edge is a threefold level that lies clear of the other bands, so no split-off energy is given.", "Spins at the valence edge: the band's two branches lie 335 meV apart, with their spins along [0 1 0]. The edge is a valley away from the k-points at which time reversal makes them meet, so it has no linear coefficient. Of such points the band comes nearest to the edge at Γ, 337 meV lower, near which its branches part by 2αk, with α of 0.39 eV Å across [0 0 1] and next to nothing along it.", "Spins at the conduction edge: the next level's spin isn't opposed to the edge's. The edge and the nearest level with an opposed spin lie 337 meV apart, with their spins along [0 0 1]. The edge is a valley away from the k-points at which time reversal makes them meet, so it has no linear coefficient.", "The remaining notes are on the crystal's structure and ground state.", "The crystal's relaxation began in space group Cm with 3 atoms in the primitive cell, and ended within 0.03 Å of the higher symmetry of space group P3m1."]}, "run_times": {"this_property": ["r²SCAN single point, 2 runs (3 atoms): 6 s (180 k-points) and 13 s (640 k-points) on 4 vCPUs (Intel Xeon).", "r²SCAN single point with band energies, 2 runs (3 atoms, 180 k-points): 8 s (bands at 68 k-points) and 15 s (bands at 244 k-points) on 4 vCPUs (Intel Xeon).", "r²SCAN+SOC single point with band energies (3 atoms, 180 k-points, with a search for the band edges over many further k-points): 23 s on 4 vCPUs (Intel Xeon).", "Together these used 4.3 vCPU-minutes."]}}